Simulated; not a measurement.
{"formula": "Rb2KGdI6", "space_group": "C2", "property": "magnetic ground state among collinear orders", "method": {"name": "r²SCAN+rVV10", "program": "dft", "known_error": "On compounds whose moments are Gd's in our tests, it told rightly whether a magnet has a net moment or is an antiferromagnet in 74 of 88, and gave a net moment to 14 of the 68 antiferromagnets. Its competing phases and elements may have used any of our builds. Put on one zero, their energies agreed within 0.13 meV per atom in nine of ten, but about one magnetic run in fifty ended in another state."}, "notes": ["The moments are spins alone, and a site's is that within a sphere whose radius is about 0.4 of its atom's shortest bond.", "The values with spin–orbit coupling rest on a further run, with no atom moved and the spins started along c. All the others leave it out.", "The gap of a halide in r²SCAN+rVV10 is typically 25 to 35% too narrow, by our tests.", "With spin–orbit coupling a gap in r²SCAN+rVV10 is usually too narrow, so it needn't be nearer the real one than the gap without."], "caution": "Some of these results are doubtful; see the notes after them.", "structure": {"cell": {"a": 8.869, "b": 14.78, "c": 8.007, "beta": 112.22}, "sites": [["Rb", "2a", 0, 0, 0], ["Rb", "2a", 0, 0.3247, 0], ["K", "2b", 0, 0.8459, 0.5], ["Gd", "2a", 0, 0.6588, 0], ["I", "4c", 0.1962, 0.6604, 0.7573], ["I", "4c", 0.2268, 0.8048, 0.2409], ["I", "4c", 0.2294, 0.5154, 0.2475]], "relaxed_in": "r²SCAN+rVV10", "starting_structure": "a calculated one, made by putting other elements into a structure from the Materials Project or the Crystallography Open Database and relaxing it with the learned potential PET-OMat"}, "values": {"magnetic_order": "ferromagnetic", "kind_of_order_is_decided_in_this_method": false, "net_moment_μB_per_formula_unit": 7.0, "magnetisation_T": 0.17, "site_moments_μB": {"Gd": 7.01}, "with_spin_orbit": {"sizes_of_spin_moments_μB": {"Gd": 6.98}, "net_spin_moment_μB_per_formula_unit": 6.98}, "without_it_on_the_same_k_points": {"sizes_of_spin_moments_μB": {"Gd": 7.01}, "net_spin_moment_μB_per_formula_unit": 7.0}}, "ground_state": {"method": "r²SCAN+rVV10", "program": "dft", "energy_above_hull_meV_per_atom": 57}, "notes_on_the_results": {"notes": ["The magnetic order is undecided, since the lowest states are too close to rank with confidence. One of them has opposed spins and no net moment, and the values are for another. The spins lie 8.0 Å or more apart and hardly couple, so they would be paramagnetic at all but the lowest temperatures.", "This is the lowest state found from ten collinear starts. With the full k-points, and relaxed only where that promised a gain, the best other state, in which the share of Gd–Gd pairs that are opposed is all at 8.01 Å and none at 8.62 Å, lies within 0.1 meV per Gd of it."]}}